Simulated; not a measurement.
{"formula": "Au2O2(SO4)", "space_group": "Pc", "property": "electric field gradients and quadrupole couplings", "method": {"name": "r²SCAN", "program": "dft", "known_error": "These runs use's own PAW data, which differ from the ground state's."}, "notes": ["The gradients are for atoms at rest. Vzz is the tensor's principal value of largest size. A coupling is the size of eQVzz/h, for the isotope's tabulated quadrupole moment Q (Stone, IAEA, INDC(NDS)-0833, 2021). A site's number counts its element's sites in the structure's order.", "Spin–orbit coupling is left out, which can move the gradients at and beside Au. In our tests it moved some heavy elements' by next to nothing, and Bi's in Bi₂Se₃ by over half.", "The remaining notes are on the crystal's structure and ground state.", "In our tests on compounds of Rh, Ir, Pd, Pt or Au with oxygen or a halogen, the gap in r²SCAN was typically 30 to 50% narrower than HSE06's, which may itself be too wide."], "structure": {"cell": {"a": 7.077, "b": 4.566, "c": 7.755, "beta": 104.54}, "sites": [["Au", "2a", 0, 0.1691, 0], ["Au", "2a", 0.3582, 0.3209, 0.6098], ["S", "2a", 0.6826, 0.175, 0.1979], ["O", "2a", 0.1176, 0.5056, 0.1365], ["O", "2a", 0.2415, 0.0123, 0.9632], ["O", "2a", 0.5167, 0.3253, 0.2444], ["O", "2a", 0.6334, 0.1351, 0.6498], ["O", "2a", 0.7341, 0.3239, 0.0454], ["O", "2a", 0.8536, 0.1838, 0.3543]], "relaxed_in": "r²SCAN", "starting_structure": "a calculated one from the Alexandria database"}, "values": {"sites": {"Au1": {"Vzz_1e21_V_per_m2": 5.95, "asymmetry": 0.75, "Vzz_axis": "at 56° to its shortest bond (to O)", "isotope": "197Au", "quadrupole_coupling_size_MHz": 78.6, "highest_NQR_line_MHz": 42.9}, "Au2": {"Vzz_1e21_V_per_m2": -8.94, "asymmetry": 0.42, "Vzz_axis": "at 69° to its shortest bond (to O)", "isotope": "197Au", "quadrupole_coupling_size_MHz": 118, "highest_NQR_line_MHz": 60.9}, "S": {"Vzz_1e21_V_per_m2": 0.6, "asymmetry": 0.39, "isotope": "33S", "quadrupole_coupling_size_MHz": 1.01, "highest_NQR_line_MHz": 0.517}, "O1": {"Vzz_1e21_V_per_m2": -22.0, "asymmetry": 0.51, "isotope": "17O", "quadrupole_coupling_size_MHz": 13.6, "highest_NQR_line_MHz": 3.91}, "O2": {"Vzz_1e21_V_per_m2": -22.3, "asymmetry": 0.45, "isotope": "17O", "quadrupole_coupling_size_MHz": 13.8, "highest_NQR_line_MHz": 3.99}, "O3": {"Vzz_1e21_V_per_m2": 14.7, "asymmetry": 0.56, "isotope": "17O", "quadrupole_coupling_size_MHz": 9.08, "highest_NQR_line_MHz": 2.58}, "O4": {"Vzz_1e21_V_per_m2": 14.1, "asymmetry": 0.55, "isotope": "17O", "quadrupole_coupling_size_MHz": 8.7, "highest_NQR_line_MHz": 2.48}, "O5": {"Vzz_1e21_V_per_m2": 13.4, "asymmetry": 0.74, "isotope": "17O", "quadrupole_coupling_size_MHz": 8.29, "highest_NQR_line_MHz": 2.29}, "O6": {"Vzz_1e21_V_per_m2": 14.6, "asymmetry": 0.44, "isotope": "17O", "quadrupole_coupling_size_MHz": 9.03, "highest_NQR_line_MHz": 2.62}}}, "ground_state": {"method": "r²SCAN", "program": "dft", "energy_above_hull_meV_per_atom": 80, "magnetic_order": "none"}, "notes_on_the_results": {"notes": ["By Löwdin's projections in the DFT code, Au1's d orbitals hold 8.99 electrons, and dxy + dx²−y² − (dxz + dyz)/2 − dz² is +0.34, with z along the axis of Vzz; Au2's d orbitals hold 8.99 electrons, and dxy + dx²−y² − (dxz + dyz)/2 − dz² is −0.28, with z along the axis of Vzz. These counts move charge from anions to cations, so they compare only between sites with like neighbours, and to about 0.03 electron. A positive imbalance makes Vzz more positive, but uneven p orbitals, which aren't counted, often outweigh it.", "The gradient at Au1 and Au2 is less sure than the known error says. Those of linear gold(I) were 11 to 38% too small, and those of square-planar gold(III) up to 1.9 mm/s off, most of all where the measured one is near zero."]}, "run_times": {"this_property": ["r²SCAN single point with electric field gradients (18 atoms, 160 k-points): 22 s on 4 vCPUs (Intel Xeon).", "r²SCAN single point (18 atoms, 160 k-points): 19 s on 16 vCPUs (AMD EPYC).", "Together these used 6.5 vCPU-minutes."]}}